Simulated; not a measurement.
{"material": "amorphous In₆₉Sn₂₁Zn₁₀ oxide", "nominal_atomic_percent": {"In": 27.01, "O": 60.86, "Sn": 8.22, "Zn": 3.91}, "how_its_cells_were_made": "The learned potential PET-MAD-S 1.6 cooled 6 melts of about 99 atoms (starting temperature 3300 to 4000 K) at 73 to 250 K/ps, with its pressure corrected to DFT's, to 45% of their starting temperature, and then to 300 K in a few ps. VASP, in r²SCAN+rVV10 without spin, then relaxed each glass's atoms and volume at 0 K. Springs kept the hot anions from pairing. So fast a quench leaves more disorder than a real glass has, and the composition may really crystallise or unmix.", "cell": "Number 6 of 6. One cell's values scatter about the glass's.", "atoms_in_the_cell": {"In": 26, "O": 59, "Sn": 8, "Zn": 4}, "structure": {"method": "A learned potential's quench, last relaxed in r²SCAN+rVV10 by our DFT code.", "cubic_cell_side_angstrom": 10.844, "positions_angstrom": {"In": [[4.05, 6.82, 6.64], [0.47, 8.22, 1.28], [5.47, 9.02, 9.03], [10.15, 2.31, 1.36], [9.44, 4.09, 9.55], [2.71, 7.84, 3.89], [3.7, 2.17, 3.3], [1.06, 4.93, 1.51], [5.57, 6.92, 1.21], [9.77, 8.17, 4.58], [8.95, 7.71, 9.7], [6.01, 4.73, 3.81], [7.62, 6.49, 6.51], [8.35, 9.9, 1.41], [4.14, 4.09, 0.56], [8.68, 0.92, 4.34], [7.06, 2.41, 1.55], [0.6, 6.32, 7.07], [7.7, 10.07, 6.93], [1.86, 4.03, 9.18], [3.09, 6.99, 9.72], [6.34, 4.85, 9.08], [2.87, 0.89, 8.38], [8.56, 6.21, 1.66], [5.95, 1.54, 9.56], [2.28, 1.4, 0.56]], "O": [[4.48, 8.31, 2.61], [3.21, 3.61, 4.8], [10.4, 1.64, 7.33], [10.02, 9.36, 10.77], [7.77, 7.98, 0.63], [0.22, 4.66, 5.43], [7.74, 5.21, 4.94], [9.87, 10.14, 8.15], [9.59, 7.09, 6.37], [1.72, 10.16, 7.45], [9.76, 6.42, 3.43], [2.43, 5.32, 10.8], [2.65, 5.71, 8.03], [9.21, 10.04, 5.52], [2.16, 6.72, 5.63], [8.62, 1.11, 2.28], [4.59, 0.05, 9.29], [5.02, 6.39, 4.81], [3.94, 0.7, 1.61], [5.79, 3.53, 5.64], [4.96, 5.91, 10.27], [8.87, 2.21, 10.47], [0.82, 9.24, 4.99], [3.83, 8.21, 8.18], [1.89, 9.12, 2.45], [10.46, 6.42, 0.73], [8.1, 4.19, 2.31], [4.88, 5.18, 2.11], [0.35, 3.54, 10.78], [7.18, 8.38, 5.58], [4.97, 8.63, 0.13], [3.28, 2.59, 9.97], [4.16, 1.05, 6.68], [0.67, 0.8, 1.72], [2.72, 0.53, 4.14], [5.69, 2.65, 3.05], [8.78, 2.83, 5.18], [2.63, 3.15, 1.79], [1.33, 0.5, 9.78], [1.91, 6.16, 2.92], [0.07, 4.56, 8.19], [6.08, 3.27, 10.75], [9.94, 9.34, 2.76], [0.02, 7.59, 8.73], [6.88, 6.83, 2.87], [1.9, 8.51, 10.51], [4.2, 8.78, 5.24], [10.74, 3.7, 2.81], [8.18, 5.68, 10.09], [6.64, 9.78, 2.92], [5.93, 6.26, 7.61], [6.65, 0.32, 0.53], [2.24, 2.81, 7.43], [7.03, 0.81, 5.64], [7.49, 1.1, 8.18], [7.99, 4.03, 7.89], [0.01, 1.03, 4.65], [5.38, 3.1, 8.12], [7.42, 8.71, 8.49]], "Sn": [[0.08, 10.74, 6.4], [0.97, 10.61, 3.41], [5.88, 8.15, 4.1], [7.28, 2.62, 6.62], [0.66, 9.49, 9.24], [9.44, 4.51, 4.15], [4.06, 3.04, 6.52], [5.16, 10.04, 1.54]], "Zn": [[3.6, 10.49, 5.6], [1.93, 5.02, 4.49], [0.28, 3.19, 6.61], [9.38, 1.08, 8.94]]}}, "density": {"method": "The volume that VASP's r²SCAN+rVV10 gave after the learned potential's quench.", "known_error": "It was 4% from the measured density (root mean square) in 45 oxide glasses and dense films.", "g_per_cm3": 6.69}, "thermal_conductivity": {"method": "Calculated by the harmonic theory of Allen and Feldman, in r²SCAN+rVV10 without spin, by our plane-wave PAW DFT code. That relaxed the cell's atoms again at its volume, to 0.003 eV/Å, and found its force constants by perturbation theory, at 500 eV and Γ. They were interpolated to 4×4×4 wavevectors, with the long-ranged forces of the Born charges. A mode's diffusivity sums its couplings to the others by the heat flux, and we gave that sum's delta function a Gaussian's standard deviation of 1 meV, which is four spacings of the lower half of the modes. The modes have Bose–Einstein statistics, and the structure is frozen at every temperature. Anharmonicity, the long free paths of sound waves, any electrons' heat and a film's interfaces are left out.", "known_error": "It usually reads low, and it failed its check on films. For about 55 bulk oxide glasses at room temperature, it gave a median 0.8 of the measured value, and 0.65 to 1.1 for eight in ten. About a quarter of those were measured as diffusivities, which we multiplied by our own heat capacities. For 19 oxide and nitride films the median was 0.8 too, but that range was 0.5 to 1.6, and it predicted the changes between one laboratory's films no better than assuming none. In–Zn and In–Ga–Zn oxides read 0.45 to 0.75, and no oxide of Hf or Zr could be checked. Other temperatures are nearly unchecked, and the cold values can be much lower still, as Si₃N₄'s was at 100 K.", "at_300_k_w_per_m_k": 0.787, "along_x_y_and_z_at_300_k_w_per_m_k": [0.74, 0.757, 0.862], "by_temperature_w_per_m_k": {"100 K": 0.451, "150 K": 0.585, "200 K": 0.679, "250 K": 0.743, "300 K": 0.787, "400 K": 0.839, "500 K": 0.868, "600 K": 0.884}}, "dielectric_response": {"method": "Perturbation theory in r²SCAN+rVV10 by our DFT code, on a shifted 2×2×2 mesh, with the ions' part from the harmonic modes at Γ. One soft mode can dominate that part in a cell.", "known_error": "These weren't themselves checked against measurements. In 356 oxide cells both constants were a median 2% above those of a method in VASP, whose static constant erred by about 25% against measured oxides. That one was 1.6 to 1.8 times too high for five of nine films with much La or Zr, and only 0.4 to 0.6 of the four highest measured constants, those of Nb₂O₅, SrTa₂O₆, LaLuO₃ and a bismuth borate.", "electronic_dielectric_constant": 4.49, "static_dielectric_constant": 19.2, "mean_born_charges_e": {"In": 3.27, "O": -2.12, "Sn": 3.93, "Zn": 2.13}}, "notes_on_the_results": {"remarks": ["1 of the 6 melts showed Bragg peaks at first, and ended amorphous only when cooled again, faster."]}, "run_times": ["r²SCAN+rVV10 relaxation, perturbation theory with a field and Allen–Feldman sums in our DFT code (97 atoms): 529 s on 16 vCPUs (AMD EPYC)."]}